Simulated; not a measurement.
{"formula": "ScGaO3", "space_group": "C2/c", "property": "Seebeck coefficient against doping and temperature", "of": {"carriers": "holes"}, "method": {"name": "Boltzmann equation at a constant relaxation time, on r²SCAN's bands with spin–orbit coupling", "program": "The DFT code and BoltzTraP2 26.3.1"}, "notes": ["BoltzTraP2 interpolated the bands from 195 k-points that symmetry leaves distinct, and misses further points near the edges by about 1 meV.", "Each mass is that of one parabolic band with as many holes and the same conductivity or Seebeck coefficient.", "The values without an axis are for grains of all orientations side by side. In so low a symmetry the axes are the conductivity's principal ones, which are found anew at each doping and temperature.", "While one sign of carrier conducts, the coefficient depends on how the relaxation time changes with energy, and not on its length. The second set of values has scattering in proportion to the density of states, which in doped crystals missed measurements by more, nearly always falling short, and sometimes had the wrong sign.", "The highest power factor is sought among the dopings of 10¹⁷ to 10²¹ per cm³ that give the coefficient the carriers' own sign, and leave the Fermi level within 0.5 eV of the gap.", "Doping only moves the Fermi level in the static crystal's bands, which is crude at 10²¹ per cm³. Phonon drag and polarons are left out, and whether the crystal can be so doped or so heated isn't calculated.", "The remaining notes are on the crystal's structure and ground state.", "The gap in r²SCAN is typically 20 to 30% too narrow, by our tests."], "caution": "Some of these results are doubtful; see the notes after them.", "structure": {"cell": {"a": 9.752, "b": 9.09, "c": 5.386, "beta": 100.1}, "sites": [["Sc", "4e", 0, 0.0962, 0.25], ["Sc", "4e", 0, 0.7188, 0.25], ["Ga", "8f", 0.1953, 0.4077, 0.3], ["O", "8f", 0.1113, 0.0919, 0.6245], ["O", "8f", 0.1133, 0.2547, 0.1121], ["O", "8f", 0.138, 0.4244, 0.6116]], "relaxed_in": "r²SCAN", "starting_structure": "a calculated one from the Alexandria database"}, "values": {"net_doping_per_cm3": [1e+18, 1e+19, 1e+20, 1e+21], "seebeck_coefficient_microvolt_per_K": {"300 K": [641, 443, 251, 98], "600 K": [726, 528, 331, 140], "900 K": [760, 562, 363, 165]}, "seebeck_coefficient_with_scattering_by_density_of_states_microvolt_per_K": {"300 K": [576, 379, 191, 59], "600 K": [670, 472, 277, 100], "900 K": [716, 517, 320, 128]}, "seebeck_coefficient_by_axis_microvolt_per_K": {"best conducting": {"300 K": [646, 448, 257, 101], "600 K": [730, 531, 334, 140], "900 K": [759, 561, 362, 162]}, "second": {"300 K": [650, 453, 261, 105], "600 K": [739, 540, 343, 152], "900 K": [774, 575, 377, 180]}, "third": {"300 K": [609, 411, 217, 61], "600 K": [689, 490, 294, 111], "900 K": [737, 539, 341, 152]}}, "conductivity_over_relaxation_time_1e18_per_ohm_m_s": {"300 K": [0.012, 0.12, 1.2, 11], "600 K": [0.011, 0.11, 1.1, 9.8], "900 K": [0.0088, 0.088, 0.87, 7.9]}, "conductivity_over_relaxation_time_by_axis_1e18_per_ohm_m_s": {"best conducting": {"300 K": [0.023, 0.23, 2.4, 24], "600 K": [0.022, 0.22, 2.2, 21], "900 K": [0.018, 0.18, 1.8, 16]}, "second": {"300 K": [0.0062, 0.062, 0.63, 6.5], "600 K": [0.0062, 0.062, 0.62, 6.0], "900 K": [0.0054, 0.054, 0.54, 5.0]}, "third": {"300 K": [0.0056, 0.055, 0.53, 3.4], "600 K": [0.0037, 0.037, 0.36, 2.7], "900 K": [0.0027, 0.027, 0.26, 2.1]}}, "fermi_level_below_the_valence_band_top_eV": {"300 K": [-0.13, -0.07, 0.0, 0.11], "600 K": [-0.31, -0.19, -0.07, 0.08], "900 K": [-0.52, -0.34, -0.16, 0.04]}, "conductivity_mass_in_electron_masses": {"300 K": [2.4, 2.4, 2.4, 2.5], "600 K": [2.6, 2.6, 2.7, 2.9], "900 K": [3.2, 3.2, 3.2, 3.6]}, "seebeck_mass_in_electron_masses": {"300 K": [3.1, 3.1, 3.2, 3.5], "600 K": [3.0, 3.0, 3.0, 2.8], "900 K": [2.6, 2.6, 2.6, 2.3]}, "highest_power_factor_over_relaxation_time_1e10_W_per_m_K2_s": {"300 K": 11, "600 K": 20, "900 K": 22}, "doping_at_that_power_factor_per_cm3": {"300 K": 7e+20, "600 K": 7e+20, "900 K": 8e+20}, "seebeck_coefficient_at_that_power_factor_microvolt_per_K": {"300 K": 117, "600 K": 175, "900 K": 188}, "gap_of_these_bands_eV": 4.19}, "ground_state": {"method": "r²SCAN", "program": "dft", "energy_above_hull_meV_per_atom": 7, "magnetic_order": "none"}, "notes_on_the_results": {"notes": ["The bands have a gap of 4.19 eV, against a gap of 4.19 eV without spin–orbit coupling.", "Within 0.3 eV of their top, the valence bands have maxima at the zone-boundary point k = (1, 0, 0) (one valley). Here k is in the reciprocal axes of the conventional cell. Valleys with a barrier of under 15 meV between them count as one.", "The remaining notes are on the crystal's structure and ground state.", "The crystal lies 7 meV per atom above another structure of this formula, one from the Materials Project in space group P6_3cm."], "on_the_method": {"known_error": "In our only tests with gaps over 1 eV in r²SCAN, on three oxides and TiCoSb, whose gaps reach 2.2 eV, it fell short of all 14 measured coefficients, typically by a third."}}, "run_times": {"this_property": ["r²SCAN+SOC single point with band energies, 3 runs (20 atoms, 48 k-points): from 22 s (bands at 55 k-points) to 53 s (bands at 145 k-points) on 16 vCPUs (AMD EPYC), summing to 1.8 min.", "BoltzTraP2, band interpolation and Boltzmann transport (20 atoms, 14 bands, 195 irreducible k-points): 5 s on 4 vCPUs (AMD EPYC).", "BoltzTraP2, band interpolation and search for valleys (20 atoms, 14 bands, 195 irreducible k-points): 2 s on 4 vCPUs (AMD EPYC).", "Together these used 30 vCPU-minutes."]}}